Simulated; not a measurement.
{"formula": "La3Mn2N5", "space_group": "Immm", "property": "magnetocrystalline anisotropy and orbital moments", "method": {"name": "r²SCAN with spin–orbit coupling, in the projected form, by second variation, summed by tetrahedra", "program": "dft", "known_error": "On 20 ferromagnetic metals in our tests, given their measured structures and orders, it had the measured easy direction for 16 and the anisotropy constant within a factor of two for 10, but another order can reverse its sign. r²SCAN has no unique form for spins that can tilt. On 60 random magnets with small cells, in the DFT code but with smearing, older PAW data and coarser k-meshes, the spin–orbit part in its multicollinear form, which we trust less, differed from the projected form's by a median of 21%, and had the other sign for 6. In the projected form, second variation came within 10% of self-consistent runs for 56 of the 58 of those that had both."}, "notes": ["The anisotropy is for 0 K, and includes the dipolar energy. We haven't tested the orbital moments against measurements.", "An element's sites are numbered as they come in the structure.", "The remaining notes are on the crystal's structure and ground state.", "r²SCAN can give a metal moments that are too large, or that the real one lacks, and can choose the wrong order."], "caution": "The crystal's structure or ground state is in some doubt; see the notes after the results.", "structure": {"cell": {"a": 3.563, "b": 3.935, "c": 20.834}, "sites": [["La", "2a", 0, 0, 0], ["La", "4i", 0, 0, 0.187], ["Mn", "4i", 0, 0, 0.4044], ["N", "2c", 0.5, 0.5, 0], ["N", "4i", 0, 0, 0.3088], ["N", "4j", 0.5, 0, 0.0966]], "relaxed_in": "r²SCAN", "starting_structure": "a calculated one, made by putting other elements into a structure from the Materials Project or the Crystallography Open Database and relaxing it with the learned potential PET-OMat"}, "values": {"anisotropy_constant_MJ_per_m3": 1.32, "anisotropy_energy_meV_per_magnetic_atom": 0.6, "easy_axis": "[1 0.02 0]", "hard_axis": "[−0.03 1 0]", "direction_is_clear_of_the_k_point_error": true, "orbital_moments_μB": {"spins along [1 0.02 0]": {"Mn": -0.007, "N2": -0.002}, "spins along c": {"Mn": 0.002, "N2": 0.002}}}, "ground_state": {"method": "r²SCAN", "program": "dft", "energy_above_hull_meV_per_atom": 36, "magnetic_order": "antiferromagnetic"}, "notes_on_the_results": {"notes": ["In the calculated order, spins are opposed in all of the Mn–Mn pairs at 3.56 Å and in all at 3.93 Å. The real crystal's pattern can be another.", "Spin–orbit coupling is added to the collinear state by second variation. In r²SCAN the spin moments within atomic spheres are Mn ±2.90, N2 ±0.04 μB.", "The easiest direction is [1 0.02 0]. Spins along c cost 0.60 meV per magnetic atom more, and along [−0.03 1 0], the hardest, 0.64. The barrier between the first two is K = 1.32 MJ/m³, to within about 0.01 from the k-points and how they are summed. The order has less symmetry than the crystal, and this is for the domain whose spins are reversed by the shortest step along [1 −1 1] and kept by that along [111].", "In meV per magnetic atom, the energy along c less that along [1 0.02 0] is made of +0.62 from spin–orbit coupling in second variation with smearing, +0.01 from removing the smearing and −0.02 from the dipolar fields between the atoms (without a sample's shape). Half the change in each element's spin–orbit energy is La +0.14, Mn +0.46, N +0.00. That splits what two elements cause together equally between them, and would add up to the first part if second order were exact.", "Orbital moments are means over a site's atoms, projected on orthogonalised (Löwdin) atomic orbitals, in second variation, and positive where parallel to the atom's spin.", "The dipolar part is summed over the spin density of the run without spin–orbit coupling. It leaves out each atom's field on itself, taking an atom to be all the points that lie nearest to it. With touching spheres as the atoms, it would be +0.01 meV per magnetic atom, in place of −0.02.", "In its projected form, r²SCAN sees the spin density only along the direction that is being tested, so a tilt of the spins away from that direction has no exchange field.", "The finest k-mesh has 1,296 points. The directions' energies are summed on it by tetrahedra, which have no smearing but converge more slowly with the k-mesh. The density, the spin and orbital moments and the elements' shares have a Gaussian smearing of 0.1 eV. The PAW data and the cutoff, of 561 eV, are the defaults of the DFT code.", "The remaining notes are on the crystal's structure and ground state.", "The ground state's bands, in r²SCAN, touch or overlap only slightly, and that functional can close a real gap."]}, "run_times": {"this_property": ["r²SCAN single point (20 atoms, 162 k-points, spin-polarised): 46 s on 8 vCPUs (Intel Xeon).", "NumPy and SciPy, dipolar sum over the spin density: 8 s on 8 vCPUs (Intel Xeon).", "r²SCAN single point with force-theorem magnetic anisotropy, continued from the converged state (20 atoms, 162 k-points, 1,296-point k-mesh for the non-self-consistent bands, spin-polarised): 12 min on 8 vCPUs (Intel Xeon).", "Together these used 1.7 vCPU-hours."]}}